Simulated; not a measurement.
{"formula": "TlHgCl3", "space_group": "Pnma", "property": "the gap in a hybrid made for molecules, with unscreened exchange at long range", "method": {"name": "a long-range corrected hybrid, starting from the crystal as relaxed in r²SCAN+rVV10", "program": "dft", "settings": {"hybrid": "LC-wPBE"}, "run_in": "LC-ωPBE", "as_run": ["The DFT code calculated the crystal as relaxed in r²SCAN+rVV10, with no atom moved, in LC-ωPBE, which has no exact exchange at short range and 100% at long range, on PBE."], "in_general": "CAM-B3LYP (Yanai et al., 2004) and LC-ωPBE (Vydrov and Scuseria, 2006) lack a crystal's screening. Spin–orbit coupling and zero-point motion are left out. Allowing for those, in our tests CAM-B3LYP's gaps were 1 to 3 eV too wide in semiconductors and main-group oxides, and LC-ωPBE's 4 to 5, reaching 5 and 7 with partly filled d shells. CAM-B3LYP was within about 1 eV in alkali halides and alkaline-earth fluorides. The DFT code gives the levels and the moments. Our own scripts find the band edges, taking levels between the k-mesh's points from a like hybrid of shorter range.", "caveats": ["Spin–orbit coupling, which is left out, may narrow this gap. In our tests on 202 insulators with thallium, pooled over methods from PBE and r²SCAN to hybrids and G₀W₀, it took 0.15 eV off the gap in the median, and up to 1.0."]}, "notes": ["The DFT code calculated the crystal as relaxed in r²SCAN+rVV10, with no atom moved, in LC-ωPBE, which has no exact exchange at short range and 100% at long range, on PBE."], "values": {"band_gap_by_LC-ωPBE_in_eV": 8.4}, "structure": {"cell": {"a": 8.911, "b": 4.275, "c": 14.072}, "sites": [["Tl", "4c", 0.0601, 0.25, 0.1704], ["Hg", "4c", 0.3268, 0.25, 0.95], ["Cl", "4c", 0.2201, 0.25, 0.7909], ["Cl", "4c", 0.3441, 0.25, 0.5134], ["Cl", "4c", 0.4594, 0.25, 0.1044]], "relaxed_in": "r²SCAN+rVV10", "starting_structure": "a calculated one from the Materials Project"}, "notes_on_the_results": {"notes": ["Band gap (LC-ωPBE): 8.40 eV, direct, at the zone-boundary point k = (0, 0, 0.5). Spin–orbit coupling, which is left out, may narrow this gap. In our tests on 202 insulators with thallium, pooled over methods from PBE and r²SCAN to hybrids and G₀W₀, it took 0.15 eV off the gap in the median, and up to 1.0. r²SCAN+rVV10's own gap is 2.76 eV, and direct. Here k is in the reciprocal axes of the conventional cell."]}, "run_times": {"this_calculation": ["LC-ωPBE single point (20 atoms, 24 k-points): 70 s on 32 vCPUs (AMD EPYC).", "The DFT code, double-range-separated hybrid single point with band energies (20 atoms, 24 k-points, bands at 7 k-points): 2.5 min on 32 vCPUs (AMD EPYC).", "Together these used 2.0 vCPU-hours."]}}